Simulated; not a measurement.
{"formula": "FeAlSi2", "space_group": "Cmcm", "property": "surface energy and work function", "of": {"face": "(1 0 0)", "termination": "FeAlSi2, with FeAlSi2 at 1.74 Å beneath it as cut"}, "method": {"name": "r²SCAN on a slab", "program": "dft", "known_error": "In our r²SCAN tests, work functions were 0.2 eV too low on average and up to 0.7 (37 faces of 16 crystals), and five elements' mean surface energies within 21% of measurement; compounds' are untested."}, "notes": ["The slab has no spin, so any moment that Fe would take up at the face is left out.", "The surface stress is rough: in our test on one face of a metal, it went from 0.8 to 1.9 N/m with the mesh and the thickness.", "The cut breaks 27.2 Al–Si (2.80 to 2.86 Å), 13.6 Fe–Si (2.35 Å), 6.8 Fe–Al (2.51 Å) and 6.8 Si–Si (2.53 Å) bonds per nm², for the two new faces together.", "The slab is bare and stoichiometric. A learned potential (PET-OMat) chose its cut and starting positions, from which r²SCAN relaxed it. A reconstruction may have been missed, and no other thickness was tried.", "The remaining notes are on the crystal's structure and ground state.", "r²SCAN puts the magnetic metals Cr, Fe and Co too low in energy beside many of their compounds, so one that has been made can seem unstable, most of all where that element is among its competing phases."], "values": {"surface_energy_J_per_m2": 1.96, "work_function_eV": 4.86, "tensile_surface_stress_averaged_over_directions_N_per_m": 0.8, "outer_atoms_move_out_from_slab_middle_A": {"Al": -0.07, "Fe": -0.1, "Si": -0.03}}, "structure": {"cell": {"a": 3.487, "b": 8.326, "c": 7.06}, "sites": [["Fe", "4c", 0, 0.2199, 0.25], ["Al", "4c", 0, 0.937, 0.25], ["Si", "8f", 0, 0.3534, 0.5445]], "relaxed_in": "r²SCAN", "starting_structure": "a calculated one from the Alexandria database", "slab": {"atoms": 56, "thickness_A": 12.2, "surface_cell": {"a": 7.06, "b": 8.33, "gamma": 90.0}}}, "ground_state": {"method": "r²SCAN", "program": "dft", "energy_above_hull_meV_per_atom": 66, "magnetic_order": "none"}, "run_times": {"this_property": ["The learned potential PET-OMat, first guess at the structure, which DFT may not use (8 atoms): 8 s on 4 vCPUs (AMD EPYC).", "The learned potential PET-OMat, screening and relaxations of candidate slabs, 3 runs (at most 112 atoms): from 53 s (1 face) to 4.5 min (14 faces) on 16 vCPUs (AMD EPYC), summing to 6.4 min.", "r²SCAN relaxation in a fixed cell, 3 runs (cell with vacuum): from 14 s (16 atoms, 121 k-points, 5 steps) to 59 s (56 atoms, 30 k-points, 12 steps) on 16 vCPUs (AMD EPYC), summing to 1.9 min.", "r²SCAN single point, 6 runs: from 10 s (8 atoms, 2,560 k-points) to 44 s (56 atoms, 56 k-points, cell with vacuum) on 16 vCPUs (AMD EPYC), summing to 2.7 min.", "Together these used 3.0 vCPU-hours.", "These runs were for 3 cuts of its faces together."]}}